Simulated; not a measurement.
{"formula": "Fe7Pd6", "space_group": "Pbam", "property": "orbital make-up of the electronic states", "method": {"name": "r²SCAN, with Löwdin's projections of the states", "program": "our DFT code", "known_error": "In our tests on 61 crystals, our DFT code and VASP agreed within 0.05 eV on a centre and 1 point on a share nine times in ten, but another choice of orbitals often changes a share by 10 to 60% of itself, and typically moves a centre by 0.1 eV, or by 0.3 for an early metal's d and 0.7 for a metal's p."}, "notes": ["Our DFT code projects the states on free atoms' orbitals, made orthogonal by Löwdin's method, and our own script averages over energy, so counts and shares are approximate.", "A shell's centre is the mean energy of the middle 80% of its filled states, over all its element's atoms, and its marks are the means around their 10% and 90% points. Its count includes its share of the bonds, so a formally empty shell has one too.", "Energies are from the Fermi level, and states are counted down to −12 eV. A shell may have gaps between its marks, so its centre is a mean and needn't be a level. Weight in a distant band can pull a mark far out, and the centre too.", "Densities of states are of both spins, and are converged to about 5%, except beside narrow peaks and in dips. Those at the Fermi level are averaged over about 0.1 eV, so beside a steep edge they take in its tail.", "The rest of the states lies in shells that aren't named, such as most elements' outer s, or in no orbital, as between the atoms. Most metals' empty p shells aren't projected on, so their neighbours' counts and shares take in part of that weight.", "The remaining notes are on the crystal's structure and ground state.", "r²SCAN puts the magnetic metals Cr, Fe and Co too low in energy beside many of their compounds, so one that has been made can seem unstable, most of all where that element is among its competing phases.", "r²SCAN can give a metal moments that are too large, or that the real one lacks, and can choose the wrong order."], "structure": {"cell": {"a": 7.924, "b": 9.066, "c": 4.894}, "sites": [["Fe", "2a", 0, 0, 0], ["Fe", "4g", 0.0856, 0.2591, 0], ["Fe", "8i", 0.1629, 0.8152, 0.255], ["Pd", "4g", 0.1682, 0.5458, 0], ["Pd", "4h", 0.0467, 0.3675, 0.5], ["Pd", "4h", 0.1514, 0.0825, 0.5]], "relaxed_in": "r²SCAN", "starting_structure": "a calculated one from the Open Quantum Materials Database"}, "values": {"filled_shells": {"Fe 3d": {"electrons_per_atom": 6.7, "centre_eV": -2.85, "lower_mark_eV": -5.0, "upper_mark_eV": -0.8}, "Pd 4d": {"electrons_per_atom": 9.3, "centre_eV": -3.05, "lower_mark_eV": -4.9, "upper_mark_eV": -1.2}}, "states_at_the_fermi_level_per_eV_per_atom": 0.45, "mean_states_per_eV_per_atom_in_ranges_from_the_fermi_level": {"−1.5 to 0 eV": 1.16, "−0.3 to 0 eV": 0.51, "0 to 0.3 eV": 0.54, "0 to 1.5 eV": 0.66}, "shares_at_the_fermi_level_percent": {"Fe 3d": 53, "Pd 4d": 22, "the rest": 24}, "states_at_the_fermi_level_per_eV_per_atom_of_its_element": {"Fe 3d": 0.45, "Pd 4d": 0.22}}, "ground_state": {"method": "r²SCAN", "program": "our DFT code", "energy_above_hull_meV_per_atom": 63, "magnetic_order": "ferromagnetic"}, "notes_on_the_results": {"notes": ["Within 1.5 eV of the Fermi level the density of states, per eV and atom and averaged over about 0.1 eV, is highest (2.27) at −1.45 eV. Within 1.5 eV of the Fermi level it is lowest (0.45) at −0.05 eV."]}, "run_times": {"this_property": ["Our DFT code, r²SCAN single point with density of states (26 atoms, 140 k-points, 1,008-point k-mesh for the density of states, spin-polarised): 7.1 min on 16 vCPUs (AMD EPYC)."]}}